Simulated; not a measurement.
{"formula": "C15H14N4O", "space_group": "P2_1", "property": "refractive index and optical absorption", "method": {"name": "r²SCAN+rVV10 by independent particles, moved to HSE06's gap, without excitons, local fields, phonons or spin–orbit coupling", "program": "dft", "known_error": "In our tests on three crystals of molecules or rare-gas atoms the refractive index was 6 to 9% too high, partly because their relaxed cells are denser than the measured ones."}, "notes": ["Local fields, which are strong in a molecule or a molecular ion, would lower the index most along its bonds, and can halve the birefringence, though they hardly changed a carbonate's.", "The onsets rest on HSE06's gap, which is too narrow in such crystals, and leave out excitons, which lower a real edge and so take back much of that error, or reverse it. In our two tests, that gap lay 0.3 and 0.4 eV above the measured edge of absorption.", "The remaining notes are on the crystal's structure and ground state.", "In a crystal of molecules, the gap in r²SCAN+rVV10 was typically 35 to 45% narrower than by G₀W₀ in our tests."], "caution": "The crystal's structure or ground state is in some doubt; see the notes after the results.", "structure": {"cell": {"a": 8.621, "b": 9.027, "c": 8.956, "beta": 110.04}, "sites": [["C", "2a", -0.0517, -0.0017, 0.6194], ["C", "2a", 0.0949, 0.5, 0.9902], ["C", "2a", 0.0047, 0.4636, 0.8349], ["C", "2a", 0.1223, 0.9009, -0.0738], ["C", "2a", 0.0312, 0.4698, 0.1111], ["C", "2a", 0.1497, 0.8925, 0.2063], ["C", "2a", 0.2098, 0.8631, 0.0822], ["C", "2a", 0.2329, 0.8548, 0.372], ["C", "2a", 0.3244, 0.2578, 0.7527], ["C", "2a", 0.3784, 0.7862, 0.4402], ["C", "2a", 0.4028, 0.3426, 0.6739], ["C", "2a", 0.3959, 0.1936, 0.1565], ["C", "2a", 0.3997, 0.2208, 0.3085], ["C", "2a", 0.5073, 0.6114, 0.3024], ["C", "2a", 0.4383, 0.702, 0.8342], ["H", "2a", -0.1336, 0.0567, 0.5162], ["H", "2a", 0.1763, 0.8793, 0.8357], ["H", "2a", 0.3295, 0.8129, 0.1064], ["H", "2a", 0.0541, 0.4912, 0.7418], ["H", "2a", -0.0418, 0.8815, 0.5905], ["H", "2a", -0.0711, 0.5484, 0.3427], ["H", "2a", 0.2142, 0.5532, 0.0206], ["H", "2a", 0.1677, 0.8815, 0.453], ["H", "2a", 0.2312, 0.2919, 0.8009], ["H", "2a", 0.2893, 0.1673, 0.0547], ["H", "2a", 0.3963, 0.4581, 0.6424], ["H", "2a", 0.3031, 0.2264, 0.359], ["H", "2a", 0.4325, 0.5182, 0.3114], ["H", "2a", 0.3885, 0.6836, -0.0722], ["O", "2a", 0.1244, 0.5124, 0.26], ["N", "2a", 0.3373, 0.7327, 0.6878], ["N", "2a", 0.3814, 0.1143, 0.7672], ["N", "2a", 0.4384, 0.7442, 0.6012], ["N", "2a", 0.4889, 0.7479, 0.3611]], "relaxed_in": "r²SCAN+rVV10", "starting_structure": "a measured one from the Crystallography Open Database"}, "values": {"refractive_index_at_long_wavelengths": 1.83, "electronic_permittivity": 3.33, "refractive_index_at_589_nm": 1.92, "refractive_index_at_589_nm_by_polarisation": {"along b": 1.69, "at 16° from a": 1.84, "at 36° from c": 2.19}, "birefringence_at_long_wavelengths": 0.367, "birefringence_at_589_nm": 0.499, "abbe_number": 9.5, "onset_of_direct_absorption_at_1_per_μm_eV": 3.39, "onset_above_band_gap_eV": 0.05, "onset_of_direct_absorption_at_10_per_μm_eV": 3.51, "direct_absorption_at_589_nm_per_μm": 0, "efficiency_of_an_ideal_solar_cell_0.5_μm_thick_by_direct_absorption_percent": 1.7}, "ground_state": {"method": "r²SCAN+rVV10", "program": "dft", "energy_above_hull_meV_per_atom": 270, "magnetic_order": "none"}, "notes_on_the_results": {"notes": ["Every transition is moved up by 0.70 eV, which makes the least direct gap 3.39 eV, as in HSE06. The band gap in HSE06 is 3.34 eV, and without phonons nothing is absorbed between the two.", "The transition across r²SCAN+rVV10's least direct gap, at Γ, is weak: its Kane energy 2|p|²/m is 0.18 eV, as a mean over polarisations. The first transition at that point whose mean Kane energy is 1 eV or more lies 0.25 eV higher.", "Some polarisation reaches 1 per μm at 3.39 eV, and at 4.38 eV all of them do, a spread of 1.00 eV. The first polarisation lies along b and the last at 12° from a, 90° apart. In between, the strongest absorption falls back to 0.00 per μm, at 4.19 eV.", "Up to 10 eV, the mean ε₂, smoothed by 0.1 eV, has 5 peaks, of which the lowest in energy and the most prominent are 8.8 at 3.7 eV, 1.5 at 4.7 eV, 2.9 at 6.0 eV and 2.3 at 7.3 eV.", "The remaining notes are on the crystal's structure and ground state.", "The crystal's relaxation moved far from the starting structure.", "Its cell's a ends 17% longer than in the measured structure from which it began, which is beyond the usual error."]}, "run_times": {"this_property": ["HSE06 single point with band energies (68 atoms, 20 k-points, bands at 6 k-points): 58 s on 32 vCPUs (Intel Xeon).", "r²SCAN+rVV10 single point with independent-particle optics (68 atoms, 36 k-points, 261 bands, k·p interpolation between the k-points): 1.9 min on 16 vCPUs (Intel Xeon).", "r²SCAN+rVV10 single point with independent-particle optics (68 atoms, 36 k-points, 1 k-point for the optics, 94 empty bands): 59 s on 16 vCPUs (AMD EPYC).", "Together these used 78 vCPU-minutes."]}}